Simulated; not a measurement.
{"material": "amorphous Be₀.₇Zr₀.₃O₁.₃ on GaN", "family": "amorphous insulators on GaN and silicon carbide", "design": {"channel": "GaN", "host": "Be", "guest": "Zr", "share": 0.3, "nitrogen": 0}, "what": "one cell of amorphous Be₀.₇Zr₀.₃O₁.₃", "formula": "Be38Zr16O70", "method": "Quenched from the melt with the learned potential PET-MAD, which also gave the vibrations, and relaxed with its cell in r²SCAN (our DFT code). The gap with vibrations is from one snapshot, so its difference from the gap at rest is noisy. A gap is at Γ. It passes over one filled level for every 20 anions, and up to as many empty ones that are spread over fewer than ten atoms. The optical permittivity is from r²SCAN in VASP.", "check_against_measurements": {"summary": "Barriers for holes were compared with 18 photoemission values from three groups, mostly of simple oxides on GaN. A change of insulator within one group's values was 0.63 eV off, against 1.03 eV for predicting no change, but among the metal oxides alone it was hardly better than predicting no change. Barriers for electrons failed the same check (1.6 eV off, no better than no change), and oxynitrides, the interface's own dipole and the other properties are unchecked.", "properties": {"barrier for holes": {"bar": "missed, with an error in a change of 0.63 eV, where 0.5 was allowed and predicting no change gives 1.03", "least_change_taken_as_resolved": "0.65 eV"}}, "failed": {"barrier for electrons": "an error in a change of 1.63 eV, against a bar of 0.50 and 1.60 for predicting no change"}}, "known_limit": "Against 12 measured cases on GaN and SiC, ten of this method's conduction edges were within about 0.8 eV, as often high as low. MgO's was about 3 eV too low, and that of an oxide of Al and Ti 1.5 eV too high. So a change in the barrier for electrons between insulators was no better than predicting none.", "caveats": ["By our own rule, a cell is partly crystallised if its cations' strongest Bragg peak is over half a perfect crystal's. Glassy ones have 0.15 to 0.4 of it, and some lie between.", "The hybrid's gaps of these glasses can miss those of real films by about 2 eV either way. Silica's is 9.9 eV against a measured 8.9 (Afanas'ev and Stesmans, 2000), and MgO's barriers on GaN are 2.3 eV for holes and 0.1 for electrons, against a measured 1.2 and 2.8 (Supardan and colleagues, 2019)."], "quench_ps": 15.3, "partly_crystallised": false, "density_g_cm3": 3.916, "optical_permittivity_zz": 3.564, "gap_ev": {"r2scan": 4.735, "hse06": 5.89, "dielectric_dependent_pbe0": 6.972, "dielectric_dependent_pbe0_with_vibrations": 6.66}, "cations": {"Be": {"anions_around": 3.579, "median_bond_angstrom": 1.608}, "Zr": {"anions_around": 7.062, "median_bond_angstrom": 2.154}}, "largest_force_left_ev_angstrom": 0.028, "structure_from_learned_potential": {"lattice_angstrom": [[10.77, 0.0, 0.0], [0.0, 10.77, 0.0], [0.0, 0.0, 10.77]], "sites_fractional": [["Be", 0.2663, 0.9483, 0.2942], ["Be", 0.3565, 0.9031, 0.5153], ["O", 0.5315, 0.5888, 0.8252], ["Be", 0.2194, 0.0168, 0.9174], ["O", 0.0975, 0.2975, 0.3006], ["O", 0.7262, 0.9038, 0.2433], ["O", 0.2295, 0.5797, 0.3366], ["Be", 0.0958, 0.5421, 0.3172], ["Be", 0.9456, 0.0164, 0.6273], ["O", 0.127, 0.2591, 0.7777], ["Be", 0.3553, 0.668, 0.5759], ["O", 0.4199, 0.1644, 0.1833], ["Be", 0.5606, 0.7736, 0.5824], ["O", 0.2777, 0.7674, 0.5117], ["O", 0.1713, 0.8318, 0.3242], ["O", 0.0703, 0.3098, 0.0425], ["Be", 0.9074, 0.1438, 0.8315], ["Zr", 0.3032, 0.7872, 0.014], ["O", 0.7033, 0.3772, 0.2819], ["Be", 0.8658, 0.6442, 0.4006], ["O", 0.4236, 0.4, 0.3495], ["O", 0.0553, 0.4308, 0.6343], ["O", 0.0301, 0.084, 0.1436], ["O", 0.1474, 0.5127, 0.8322], ["Zr", 0.0681, 0.8492, 0.7893], ["Zr", 0.5242, 0.8367, 0.2345], ["O", 0.0001, 0.135, 0.5364], ["O", 0.5357, 0.4544, 0.0921], ["Be", 0.9439, 0.6148, 0.1538], ["O", 0.869, 0.3726, 0.4861], ["O", 0.0354, 0.5066, 0.1876], ["Be", 0.8008, 0.3711, 0.8161], ["Be", 0.6628, 0.5576, 0.7685], ["Zr", 0.298, 0.2576, 0.2875], ["O", 0.0613, 0.6777, 0.69], ["Be", 0.9775, 0.1971, 0.0685], ["O", 0.4451, 0.1896, 0.4328], ["O", 0.8895, 0.2791, 0.165], ["Be", 0.2679, 0.7225, 0.362], ["Be", 0.7913, 0.7663, 0.7556], ["O", 0.263, 0.2589, 0.5807], ["O", 0.7592, 0.6422, 0.824], ["O", 0.7373, 0.3594, 0.9531], ["Be", 0.458, 0.5508, 0.6956], ["O", 0.8918, 0.8236, 0.8442], ["Be", 0.5164, 0.3213, 0.4237], ["O", 0.2917, 0.0328, 0.5521], ["Be", 0.0025, 0.3376, 0.7402], ["O", 0.2894, 0.3896, 0.1565], ["O", 0.9906, 0.0459, 0.7686], ["O", 0.7474, 0.5709, 0.4353], ["O", 0.8059, 0.0153, 0.6053], ["Zr", 0.5834, 0.7713, 0.8986], ["Be", 0.3504, 0.1598, 0.5333], ["O", 0.3361, 0.3818, 0.9014], ["Be", 0.6362, 0.6435, 0.3922], ["O", 0.3039, 0.5789, 0.6784], ["O", 0.0061, 0.5779, 0.432], ["O", 0.9203, 0.4686, 0.819], ["Be", 0.3861, 0.0412, 0.1055], ["Be", 0.5466, 0.163, 0.1058], ["Be", 0.4965, 0.0552, 0.4154], ["O", 0.6815, 0.4222, 0.7421], ["Be", 0.7848, 0.2577, 0.0443], ["O", 0.2079, 0.7412, 0.8565], ["Be", 0.5942, 0.3402, 0.6515], ["Be", 0.3766, 0.9417, 0.7521], ["O", 0.3271, 0.9176, 0.1576], ["O", 0.8673, 0.7686, 0.4961], ["Zr", 0.7646, 0.9195, 0.432], ["O", 0.9122, 0.6404, 0.0164], ["O", 0.6158, 0.7859, 0.4294], ["O", 0.1299, 0.9226, 0.9803], ["O", 0.8981, 0.7024, 0.2599], ["O", 0.866, 0.1429, 0.9707], ["O", 0.2674, 0.6141, 0.0734], ["O", 0.7157, 0.7978, 0.0231], ["O", 0.9472, 0.9307, 0.348], ["O", 0.6606, 0.9719, 0.8736], ["O", 0.4597, 0.3964, 0.6933], ["Zr", 0.7319, 0.9933, 0.0491], ["Be", 0.0277, 0.5364, 0.7367], ["O", 0.5265, 0.2093, 0.9621], ["Zr", 0.2642, 0.389, 0.7224], ["Be", 0.8668, 0.5733, 0.901], ["Zr", 0.0172, 0.1265, 0.3274], ["O", 0.444, 0.0762, 0.7625], ["O", 0.5446, 0.9931, 0.1045], ["O", 0.6336, 0.3456, 0.5038], ["Zr", 0.6091, 0.0142, 0.6905], ["Zr", 0.543, 0.3889, 0.9204], ["O", 0.3935, 0.7219, 0.2943], ["O", 0.2071, 0.0842, 0.3221], ["O", 0.4176, 0.8513, 0.8667], ["O", 0.4831, 0.739, 0.0645], ["O", 0.6168, 0.0326, 0.485], ["O", 0.815, 0.1518, 0.3658], ["O", 0.6666, 0.8096, 0.6924], ["Zr", 0.7919, 0.2139, 0.5485], ["Zr", 0.0543, 0.7857, 0.4656], ["Be", 0.0165, 0.3589, 0.1835], ["Be", 0.9801, 0.4572, 0.5148], ["O", 0.2265, 0.9802, 0.7768], ["O", 0.8766, 0.2567, 0.7432], ["Zr", 0.188, 0.4454, 0.0096], ["O", 0.0551, 0.9146, 0.6022], ["Be", 0.8625, 0.7778, 0.9926], ["O", 0.9112, 0.8869, 0.0882], ["Be", 0.0323, 0.9616, 0.076], ["Be", 0.1945, 0.6356, 0.7622], ["Be", 0.4324, 0.1258, 0.895], ["Be", 0.8814, 0.8451, 0.2294], ["O", 0.3273, 0.0773, 0.977], ["O", 0.4151, 0.9451, 0.371], ["O", 0.4591, 0.8861, 0.6248], ["O", 0.5833, 0.5979, 0.2657], ["O", 0.497, 0.6409, 0.5839], ["Be", 0.768, 0.2479, 0.2506], ["O", 0.6911, 0.176, 0.134], ["Zr", 0.3925, 0.5457, 0.2223], ["O", 0.6441, 0.1977, 0.6766], ["Be", 0.6292, 0.4718, 0.2067], ["Be", 0.7404, 0.4282, 0.4206], ["Zr", 0.1521, 0.1133, 0.6534]]}, "structure_after_r2scan": {"lattice_angstrom": [[10.818, 0.073, 0.042], [0.073, 10.814, 0.005], [0.042, 0.005, 10.592]], "sites_fractional": [["Be", 0.2636, 0.9488, 0.2926], ["Be", 0.3568, 0.9035, 0.5157], ["O", 0.5322, 0.5894, 0.8228], ["Be", 0.2186, 0.0171, 0.9208], ["O", 0.0938, 0.2973, 0.3034], ["O", 0.7271, 0.9042, 0.2439], ["O", 0.2254, 0.5835, 0.3406], ["Be", 0.0945, 0.5418, 0.3172], ["Be", 0.9477, 0.0161, 0.6274], ["O", 0.128, 0.2606, 0.7786], ["Be", 0.3569, 0.6682, 0.5725], ["O", 0.4194, 0.165, 0.1865], ["Be", 0.5595, 0.7757, 0.5822], ["O", 0.2786, 0.7698, 0.5127], ["O", 0.1696, 0.8339, 0.3238], ["O", 0.072, 0.3082, 0.0422], ["Be", 0.9082, 0.1445, 0.8308], ["Zr", 0.3046, 0.7847, 0.0149], ["O", 0.7059, 0.3804, 0.2801], ["Be", 0.8639, 0.6426, 0.4038], ["O", 0.4197, 0.3995, 0.3572], ["O", 0.0581, 0.4295, 0.6311], ["O", 0.0282, 0.0827, 0.1423], ["O", 0.1482, 0.5132, 0.8311], ["Zr", 0.0703, 0.8485, 0.7896], ["Zr", 0.5242, 0.8347, 0.2354], ["O", 0.0008, 0.1335, 0.5361], ["O", 0.5344, 0.4549, 0.0928], ["Be", 0.9421, 0.614, 0.1533], ["O", 0.8682, 0.3722, 0.4878], ["O", 0.0357, 0.5064, 0.1859], ["Be", 0.8019, 0.3722, 0.8143], ["Be", 0.6633, 0.5585, 0.7645], ["Zr", 0.2964, 0.2572, 0.2934], ["O", 0.065, 0.6769, 0.6861], ["Be", 0.9776, 0.1974, 0.0671], ["O", 0.447, 0.1873, 0.437], ["O", 0.8893, 0.2804, 0.1629], ["Be", 0.2662, 0.7252, 0.362], ["Be", 0.7929, 0.7657, 0.7487], ["O", 0.262, 0.259, 0.5759], ["O", 0.7587, 0.6429, 0.8197], ["O", 0.7367, 0.359, 0.952], ["Be", 0.4593, 0.5498, 0.6929], ["O", 0.8928, 0.8213, 0.8394], ["Be", 0.5133, 0.3193, 0.429], ["O", 0.291, 0.0325, 0.553], ["Be", 0.0039, 0.3394, 0.7404], ["O", 0.2877, 0.3889, 0.1617], ["O", 0.9925, 0.046, 0.7698], ["O", 0.746, 0.5706, 0.4387], ["O", 0.8083, 0.0163, 0.6058], ["Zr", 0.5845, 0.7713, 0.8981], ["Be", 0.3519, 0.1571, 0.5377], ["O", 0.3362, 0.379, 0.8998], ["Be", 0.6315, 0.6411, 0.399], ["O", 0.3066, 0.5775, 0.6749], ["O", 0.0027, 0.5752, 0.4319], ["O", 0.9213, 0.4692, 0.816], ["Be", 0.3866, 0.0422, 0.1063], ["Be", 0.5463, 0.1625, 0.1075], ["Be", 0.4983, 0.054, 0.4146], ["O", 0.6841, 0.4238, 0.7381], ["Be", 0.7845, 0.2569, 0.0433], ["O", 0.2118, 0.7405, 0.854], ["Be", 0.5965, 0.3404, 0.6509], ["Be", 0.3768, 0.9443, 0.7533], ["O", 0.3282, 0.9185, 0.1565], ["O", 0.8668, 0.7648, 0.5035], ["Zr", 0.764, 0.9148, 0.4356], ["O", 0.9114, 0.6408, 0.0142], ["O", 0.6148, 0.7856, 0.4286], ["O", 0.1312, 0.9201, 0.9823], ["O", 0.8969, 0.7025, 0.2611], ["O", 0.8661, 0.1429, 0.9706], ["O", 0.2712, 0.6111, 0.0722], ["O", 0.7161, 0.7981, 0.0225], ["O", 0.9443, 0.9284, 0.3494], ["O", 0.6615, 0.9742, 0.8744], ["O", 0.4621, 0.3964, 0.6914], ["Zr", 0.7319, 0.9941, 0.0508], ["Be", 0.0308, 0.5366, 0.7333], ["O", 0.5249, 0.2105, 0.9625], ["Zr", 0.2652, 0.389, 0.7183], ["Be", 0.8665, 0.5747, 0.8973], ["Zr", 0.0162, 0.1267, 0.3278], ["O", 0.4415, 0.08, 0.7613], ["O", 0.5446, 0.994, 0.1062], ["O", 0.6339, 0.3435, 0.5021], ["Zr", 0.6085, 0.0165, 0.6923], ["Zr", 0.5437, 0.3886, 0.9189], ["O", 0.39, 0.7224, 0.2911], ["O", 0.2056, 0.084, 0.3218], ["O", 0.4192, 0.8556, 0.8696], ["O", 0.4856, 0.7374, 0.0636], ["O", 0.6179, 0.0312, 0.485], ["O", 0.8163, 0.1548, 0.3645], ["O", 0.6671, 0.8122, 0.6885], ["Zr", 0.7928, 0.2136, 0.5493], ["Zr", 0.0527, 0.7815, 0.4668], ["Be", 0.0154, 0.3588, 0.1826], ["Be", 0.9797, 0.4541, 0.5124], ["O", 0.227, 0.9802, 0.7783], ["O", 0.8797, 0.2582, 0.7427], ["Zr", 0.1896, 0.443, 0.0107], ["O", 0.0555, 0.913, 0.6012], ["Be", 0.8615, 0.7781, 0.99], ["O", 0.9107, 0.8862, 0.0862], ["Be", 0.0306, 0.96, 0.076], ["Be", 0.1966, 0.6346, 0.76], ["Be", 0.4274, 0.1321, 0.8956], ["Be", 0.8798, 0.8448, 0.2296], ["O", 0.3231, 0.0831, 0.979], ["O", 0.4172, 0.9447, 0.3715], ["O", 0.4589, 0.8869, 0.6257], ["O", 0.5794, 0.5961, 0.2702], ["O", 0.4988, 0.6412, 0.5792], ["Be", 0.7687, 0.2503, 0.2507], ["O", 0.6906, 0.1768, 0.1352], ["Zr", 0.3911, 0.5442, 0.2265], ["O", 0.6457, 0.1985, 0.6805], ["Be", 0.6281, 0.4732, 0.2073], ["Be", 0.7402, 0.4283, 0.4211], ["Zr", 0.1512, 0.1139, 0.6542]]}, "run_times": ["r²SCAN and HSE06 on the channel's crystal in our DFT code (4 atoms): 11 s on 16 vCPUs (Intel Xeon).", "melt, quench and vibrations of the glass with PET-MAD, 6 runs (124 atoms): 2,640 to 2,899 s each on 4 vCPUs (AMD EPYC).", "r²SCAN relaxation of the glass in our DFT code, 6 runs (124 atoms): 126 to 358 s each on 16 vCPUs (AMD EPYC, Intel Xeon).", "levels of the glass in our DFT code, once with HSE06 and twice with dielectric-dependent PBE0, 6 runs (124 atoms): 159 to 272 s each on 16 vCPUs (AMD EPYC, Intel Xeon).", "melt and quench of the insulator on the channel with PET-MAD, 10 runs (308 atoms): 1,597 to 2,443 s each on 16 vCPUs (AMD EPYC).", "r²SCAN relaxation of the stack in our DFT code, 10 runs (398 atoms): 273 to 1,484 s each on 16 vCPUs (AMD EPYC, Intel Xeon)."]}